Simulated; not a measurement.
{"reaction": "ScCp2F → ScCp2 + F", "what": "Loss of F from bis(cyclopentadienyl)fluoroscandium as a radical, in the gas", "ligands": {"Cp": "cyclopentadienyl"}, "about": "Each species is calculated as one uncharged molecule in vacuum, in its lowest form found, whatever its form in a real solid, liquid or vapour. Molecules are chosen to fill series, and some have never been made.", "series": ["Loss of F from MCp2F as a radical, in the gas", "Loss of X from ScCp2X as a radical, in the gas", "Loss of F from ScFZ2 as a radical, in the gas"], "method": {"program": "The DFT code, in Gaussian basis sets, with all electrons and scalar relativity (X2C).", "structures": "Shapes, conformers and spins were searched with the learned potential OrbMol-v2. The lowest few of each spin were then relaxed in PBE0-D3(BJ), which also gave the harmonic vibrations. That used x2c-TZVPPall on C and H, and the energies' basis on other atoms.", "energies": "Single points on those structures, each with a search for lower electronic states, in x2c-TZVPPall (quadruple zeta from K on) with added diffuse functions, and with no counterpoise correction. Open shells are unrestricted, and so is a singlet where that lowers it. Each species has the spin that is lowest in ωB97M-V, which is the main method. ωB97M(2) is a double hybrid. Its second-order term can fail badly for a partly filled d shell, above all in the first row.", "CCSD(T)": "On restricted Hartree–Fock orbitals, in x2c-TZVPPall, plus MP2's change on going to x2c-QZVPPall with added diffuse functions. Hf to Hg instead have cc-pwCVTZ-PP and cc-pwCVQZ-PP, with core potentials. The valence is correlated, with any shells just under it, and the rest is frozen. It isn't extrapolated to a complete basis.", "thermal_terms": "An ideal gas at 1 bar, of rigid rotors with PBE0-D3(BJ)'s unscaled harmonic vibrations. The entropy of modes under about 100 cm⁻¹ is damped by Grimme's formula. Only one conformer counts, so entropies and free energies of floppy molecules are rough. All the methods share these terms, and the spin–orbit shift.", "charges_and_bond_orders": "Intrinsic charges and spin populations come from the DFT code's own form of intrinsic atomic orbitals, and bond orders are Wiberg–Mayer indices in similar orbitals.", "spin_orbit_coupling": "Only degenerate radicals' first-order lowering is counted, from their PBE0 orbitals, or for a free atom from the DFT code's built-in PBE atom."}, "check_against_measurements": "This reaction counts as unchecked, as the check had too few cases like it. On 30 measured transition metals' bond enthalpies (nearly all to F, Cl or methyl, and none of them to Zr or Hf), ωB97M-V is off by a mean of 18 kJ/mol (4.8%), and passes the marks that were set beforehand.", "check_of_the_search": "Of 139 random reactions that were searched again, with 2.5 times the effort and other random starts, 0 of 263 species and 2 of 32 saddles came out over 4 kJ/mol lower. The largest fall in a barrier was 41 kJ/mol (13%). The reaction enthalpies moved by a mean of 0.1 kJ/mol (0.04%). That leaves out 1 whose repeat hadn't ended.", "products_less_reactants": {"enthalpy_at_298_K_kJ_per_mol": {"ωB97M-V": 616.2, "PBE0-D3(BJ)": 603.7, "r²SCAN-D4": 625.8, "ωB97M(2)": 627.6, "CCSD(T)": 630.7}, "agreement": "The 5 values agree on its sign. They span 27 kJ/mol, or 4% of ωB97M-V's.", "its_parts_kJ_per_mol": {"ωB97M-V electronic energy": 625.8, "spin–orbit shift": -2.2, "PBE0-D3(BJ) zero-point energy": -12.5, "heating to 298 K": 5.2}, "PBE0-D3(BJ)_entropy_at_298_K_J_per_mol_K": 143, "ωB97M-V_Gibbs_energy_at_1_bar_kJ_per_mol": {"298 K": 573, "500 K": 545, "700 K": 518}, "D3(BJ)_dispersion's_part_of_PBE0's_value_kJ_per_mol": 7.4}, "the_broken_bond_in_PBE0-D3(BJ)": {"ligand": "F", "distances_Å": {"Sc–F": 1.87}, "bond_order": 0.75, "relaxed_force_constant_N_per_m": 296, "ligand's_intrinsic_charge_e": -0.56, "ligand's_Bader_charge_e": -0.76, "electronic_energy_to_part_the_unrelaxed_fragments_kJ_per_mol": 634, "their_relaxation_afterwards_kJ_per_mol": {"the rest": -21, "the ligand": 0}}, "ceilings_on_the_rate": {"method": "A rough ceiling, as no path was searched: the equilibrium constant, times the rate at which the two products would rejoin if every collision of hard spheres 5 Å across did so, and at most kT/h. A barrier to rejoining, a change of spin or the need to line up makes the real rate lower, perhaps by powers of ten. It's the forward rate alone, in the high-pressure limit, so a small molecule at a reactor's pressure can be far slower, and a surface far faster. The rates aren't checked against measurements, and an error of 10 kJ/mol changes one 8-fold at 300 °C. The methods share their entropies, whose error can be tenfold too, and isn't in the spread.", "200 °C": {"log10_of_the_rate_per_s": {"ωB97M-V": -50.7, "PBE0-D3(BJ)": -49.3, "r²SCAN-D4": -51.7, "ωB97M(2)": -51.9, "CCSD(T)": -52.3}, "spread_across_methods_in_powers_of_ten": 3.0, "in_ωB97M-V": {"set_by": "the products' parting", "ΔH_kJ_per_mol": 617, "log10_of_the_prefactor_of_exp(−ΔH/RT)_per_s": 17.5}}, "300 °C": {"log10_of_the_rate_per_s": {"ωB97M-V": -38.9, "PBE0-D3(BJ)": -37.7, "r²SCAN-D4": -39.7, "ωB97M(2)": -39.9, "CCSD(T)": -40.2}, "spread_across_methods_in_powers_of_ten": 2.5, "in_ωB97M-V": {"set_by": "the products' parting", "ΔH_kJ_per_mol": 618, "log10_of_the_prefactor_of_exp(−ΔH/RT)_per_s": 17.4}}, "400 °C": {"log10_of_the_rate_per_s": {"ωB97M-V": -30.6, "PBE0-D3(BJ)": -29.6, "r²SCAN-D4": -31.3, "ωB97M(2)": -31.5, "CCSD(T)": -31.7}, "spread_across_methods_in_powers_of_ten": 2.1, "in_ωB97M-V": {"set_by": "the products' parting", "ΔH_kJ_per_mol": 618, "log10_of_the_prefactor_of_exp(−ΔH/RT)_per_s": 17.4}}}, "species": [{"species": "ScCp2F", "name": "bis(cyclopentadienyl)fluoroscandium", "formula": "C10H10FSc", "spin": "singlet", "starts_relaxed": {"by the learned potential": 32, "by DFT, until clearly higher": 2}, "in_PBE0-D3(BJ)": {"bonds_to_the_centre": [{"ligand": "Cp", "count": 1, "binds": "by 5 of its 5 possible donor atoms", "distances_Å": {"Sc–C": [2.465, 2.465, 2.475, 2.476, 2.476]}, "sum_of_those_bonds'_orders": 1.01, "ligand's_intrinsic_charge_e": -0.43}, {"ligand": "Cp", "count": 1, "binds": "by 5 of its 5 possible donor atoms", "distances_Å": {"Sc–C": [2.464, 2.464, 2.469, 2.469, 2.491]}, "sum_of_those_bonds'_orders": 1.01, "ligand's_intrinsic_charge_e": -0.43}, {"ligand": "F", "count": 1, "distances_Å": {"Sc–F": 1.87}, "bond_order": 0.75, "relaxed_force_constant_N_per_m": 296, "ligand's_intrinsic_charge_e": -0.56}], "angles_degrees": {"Cp–Sc–Cp": [135], "Cp–Sc–F": [112]}, "centre's_charge_e": {"intrinsic": 1.42, "Bader": 1.93}, "dipole_moment_D": 2.08, "highest_filled_level_eV": -6.55, "orbital_gap_eV": 5.02, "zero_point_energy_kJ_per_mol": 447.5, "entropy_at_298_K_J_per_mol_K": 437, "strongest_harmonic_infrared_bands_[cm⁻¹,km/mol]": [[412, 85], [613, 98], [807, 334], [812, 56], [1042, 68]], "atoms_Å": "Sc 0.000 0.000 0.000; C -1.198 -2.154 0.232; C -0.642 -2.144 -1.060; C -1.270 -1.113 -1.796; C -2.225 -0.499 -0.963; C -2.171 -1.130 0.294; H -0.929 -2.823 1.035; H 0.130 -2.804 -1.425; H -1.062 -0.848 -2.823; H -2.837 0.351 -1.220; H -2.776 -0.880 1.154; C 2.312 0.822 0.227; C 2.404 -0.518 -0.220; C 1.929 -1.353 0.810; C 1.512 -0.534 1.877; C 1.762 0.812 1.519; H 2.578 1.702 -0.338; H 2.794 -0.845 -1.173; H 1.868 -2.430 0.776; H 1.098 -0.876 2.815; H 1.535 1.683 2.114; F -0.547 1.776 -0.211"}}, {"species": "ScCp2", "name": "bis(cyclopentadienyl)scandium", "formula": "C10H10Sc", "spin": "doublet", "⟨S²⟩_in_ωB97M-V": 0.751, "starts_relaxed": {"by the learned potential": 32, "by DFT, until clearly higher": 2}, "in_PBE0-D3(BJ)": {"bonds_to_the_centre": [{"ligand": "Cp", "count": 2, "binds": "by 5 of its 5 possible donor atoms", "distances_Å": {"Sc–C": [2.399, 2.401, 2.453, 2.457, 2.49]}, "sum_of_those_bonds'_orders": 1.05, "ligand's_intrinsic_charge_e": -0.58}], "angles_degrees": {"Cp–Sc–Cp": [179]}, "centre's_charge_e": {"intrinsic": 1.16, "Bader": 1.52}, "centre's_intrinsic_spin_population": 0.86, "dipole_moment_D": 0.36, "highest_filled_level_eV": -3.63, "orbital_gap_eV": 2.68, "zero_point_energy_kJ_per_mol": 435.0, "entropy_at_298_K_J_per_mol_K": 422, "strongest_harmonic_infrared_bands_[cm⁻¹,km/mol]": [[394, 21], [748, 80], [790, 176], [1004, 65], [1029, 53]], "atoms_Å": "Sc 0.000 0.000 0.000; C -1.691 0.811 1.496; C -2.271 -0.244 0.739; C -1.635 -1.451 1.122; C -0.672 -1.145 2.106; C -0.701 0.245 2.338; H -1.988 1.849 1.474; H -3.087 -0.151 0.038; H -1.858 -2.436 0.740; H -0.018 -1.855 2.593; H -0.088 0.781 3.047; C 0.988 1.532 -1.558; C 2.082 0.999 -0.831; C 2.183 -0.373 -1.136; C 1.160 -0.701 -2.049; C 0.415 0.475 -2.316; H 0.682 2.568 -1.576; H 2.735 1.550 -0.170; H 2.915 -1.058 -0.733; H 0.986 -1.676 -2.480; H -0.405 0.562 -3.012"}}, {"species": "F", "name": "fluorine atom", "formula": "F", "smiles": "[F]", "spin": "doublet", "⟨S²⟩_in_ωB97M-V": 0.752}], "run_times": ["search over shapes, conformers and spins, with the learned potential OrbMol-v2, 2 runs (21 to 22 atoms): 83 to 160 s each on 4 vCPUs (AMD EPYC).", "PBE0-D3(BJ) relaxations and vibrations, in the DFT code, 2 runs (21 to 22 atoms): 220 to 555 s each on 8 vCPUs (AMD EPYC).", "single points in four functionals, with PBE0's charges and bond orders, in the DFT code, 2 runs (21 to 22 atoms): 193 to 391 s each on 8 vCPUs (AMD EPYC).", "PBE0-D3(BJ) relaxations and vibrations, in the DFT code (1 atoms): 4 s on 4 vCPUs (AMD EPYC).", "single points in four functionals, with PBE0's charges and bond orders, in the DFT code (1 atoms): 3 s on 4 vCPUs (AMD EPYC).", "CCSD(T) in a triple-zeta basis, and MP2 in a quadruple-zeta one, in the DFT code, 2 runs (21 to 22 atoms): 28 to 139 s each on one H200.", "CCSD(T) in a triple-zeta basis, and MP2 in a quadruple-zeta one, in the DFT code (1 atoms): 4 s on 4 vCPUs (AMD EPYC).", "PBE0-D3(BJ) single points of the two unrelaxed fragments, in the DFT code (21 atoms): 38 s on 8 vCPUs (AMD EPYC)."]}